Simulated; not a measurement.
{"formula": "KNH2", "space_group": "P2_1/m", "property": "phonon spectrum", "method": {"name": "harmonic phonons by finite displacements in r²SCAN+rVV10", "program": "The DFT code for the forces and phonopy 4.13 for the interpolation, with our own scripts for the force constants and sums", "known_error": "In our tests of r²SCAN on insulators without moments, the highest optical frequency at Γ, without any longitudinal shift, was typically 1.3% from the measured one (91 crystals) and the entropy at 298 K 1.2% (62), with nine in ten within about 6 and 4%, but one soft polar mode was 30% too low."}, "notes": ["The force constants are from frozen waves at 10 distinct wavevectors, on a superlattice that is at least 11 Å across.", "The LO–TO splitting is from Born charges and ε∞ found by perturbation theory with r²SCAN.", "The sums over the modes are given whether or not the crystal survives to each temperature, and leave out anharmonicity and thermal expansion.", "An instability between the calculated wavevectors could be missed, as could a weak one to a uniform strain.", "The Debye temperature is that of a Debye spectrum with the same mean frequency, and can lie far from the usual one, which rests on the sound waves.", "The dispersion's lines are in the reciprocal axes of the conventional cell, and run from Γ up to the wave that doubles the primitive cell. A point with * is interpolated, which is least sure for the lowest branches, and can make a real mode imaginary. At ζ = 0 the longitudinal modes have their shift for that direction.", "Wavevectors q are in the reciprocal axes of the conventional cell.", "The remaining notes are on the crystal's structure and ground state.", "The gap in r²SCAN+rVV10 is typically 20 to 30% too narrow, by our tests."], "caution": "Some of these results are doubtful; see the notes after them.", "structure": {"cell": {"a": 4.508, "b": 3.71, "c": 6.1, "beta": 95.49}, "sites": [["K", "2e", 0.2229, 0.25, 0.3088], ["N", "2e", 0.275, 0.25, 0.7665], ["H", "4f", 0.3028, 0.0377, 0.874]], "relaxed_in": "r²SCAN+rVV10", "starting_structure": "a measured one from the Crystallography Open Database"}, "values": {"has_imaginary_modes": false, "highest_frequency_cm-1": 3440, "optical_frequencies_at_gamma_cm-1": [78, 88, 126, 139, 149, 160, 163, 219, 241, 241, 370, 388, 397, 467, 598, 1593, 1613, 3361, 3368, 3426, 3434], "frequencies_at_zone_boundary_cm-1": {"q = (0, 0, 1/2)": [39, 48, 57, 78, 96, 127, 148, 153, 154, 164, 231, 248, 295, 364, 392, 393, 469, 594, 1595, 1611, 3363, 3370, 3426, 3433], "q = (1/2, 0, 0)": [76, 89, 89, 94, 127, 130, 140, 150, 217, 225, 229, 250, 255, 367, 371, 396, 565, 583, 1596, 1601, 3363, 3367, 3426, 3433], "q = (1/2, 1/2, 0)": [84, 84, 86, 86, 128, 128, 170, 170, 207, 207, 220, 220, 438, 438, 517, 517, 541, 541, 1540, 1540, 3362, 3362, 3439, 3439], "q = (1/2, 0, 1/2)": [86, 90, 94, 104, 126, 143, 145, 149, 189, 211, 235, 248, 255, 363, 374, 401, 568, 574, 1594, 1600, 3362, 3369, 3427, 3433], "q = (1/2, 1/2, 1/2)": [89, 89, 113, 113, 124, 124, 172, 172, 204, 204, 214, 214, 440, 440, 514, 514, 533, 533, 1535, 1535, 3362, 3362, 3439, 3439], "q = (0, 1/2, 0)": [95, 95, 111, 111, 131, 131, 142, 142, 223, 223, 253, 253, 387, 387, 488, 488, 524, 524, 1539, 1539, 3362, 3362, 3440, 3440], "q = (0, 1/2, 1/2)": [101, 101, 109, 109, 133, 133, 140, 140, 214, 214, 261, 261, 386, 386, 489, 489, 526, 526, 1535, 1535, 3362, 3362, 3440, 3440]}, "dispersion_cm-1": {"(ζ, 0, 0)": {"ζ = 0": [0, 0, 0, 78, 88, 139, 149, 160, 163, 216, 241, 241, 280, 370, 388, 397, 536, 598, 1593, 1613, 3361, 3368, 3426, 3434], "ζ = 1/8*": [15, 30, 45, 76, 100, 138, 145, 157, 166, 218, 238, 245, 277, 369, 380, 402, 540, 597, 1593, 1612, 3362, 3368, 3426, 3434], "ζ = 1/4*": [38, 58, 77, 85, 117, 134, 138, 151, 181, 222, 233, 251, 270, 368, 373, 404, 549, 593, 1594, 1608, 3362, 3368, 3426, 3434], "ζ = 3/8*": [61, 79, 86, 106, 117, 131, 140, 148, 204, 225, 229, 254, 259, 368, 370, 400, 559, 587, 1595, 1603, 3362, 3367, 3426, 3433], "ζ = 1/2": [76, 89, 89, 94, 127, 130, 140, 150, 217, 225, 229, 250, 255, 367, 371, 396, 565, 583, 1596, 1601, 3363, 3367, 3426, 3433]}, "(0, ζ, 0)": {"ζ = 0": [0, 0, 0, 78, 88, 126, 149, 160, 163, 219, 225, 241, 283, 370, 397, 414, 467, 598, 1593, 1613, 3361, 3368, 3427, 3434], "ζ = 1/8*": [17, 35, 52, 90, 95, 124, 146, 159, 172, 219, 236, 241, 289, 385, 414, 426, 467, 592, 1585, 1600, 3361, 3367, 3429, 3435], "ζ = 1/4*": [41, 67, 95, 98, 119, 126, 136, 153, 201, 221, 234, 256, 313, 413, 452, 453, 467, 575, 1566, 1572, 3361, 3365, 3433, 3437], "ζ = 3/8*": [69, 94, 107, 118, 125, 129, 137, 146, 219, 228, 234, 260, 350, 414, 478, 478, 492, 552, 1547, 1548, 3361, 3363, 3437, 3440], "ζ = 1/2": [95, 95, 111, 111, 131, 131, 142, 142, 223, 223, 253, 253, 387, 387, 488, 488, 524, 524, 1539, 1539, 3362, 3362, 3440, 3440]}, "(0, 0, ζ)": {"ζ = 0": [0, 0, 0, 78, 88, 128, 139, 149, 160, 163, 241, 241, 301, 370, 388, 397, 469, 598, 1593, 1616, 3364, 3368, 3426, 3434], "ζ = 1/8*": [14, 14, 33, 76, 87, 128, 140, 150, 160, 163, 239, 242, 300, 369, 388, 397, 469, 597, 1594, 1615, 3364, 3369, 3426, 3434], "ζ = 1/4*": [26, 27, 63, 71, 84, 127, 142, 152, 158, 164, 236, 244, 298, 367, 389, 396, 469, 596, 1594, 1614, 3363, 3369, 3426, 3434], "ζ = 3/8*": [35, 40, 64, 80, 87, 127, 146, 154, 155, 164, 232, 247, 296, 365, 390, 395, 469, 595, 1595, 1612, 3363, 3370, 3426, 3433], "ζ = 1/2": [39, 48, 57, 78, 96, 127, 148, 153, 154, 164, 231, 248, 295, 364, 392, 393, 469, 594, 1595, 1611, 3363, 3370, 3426, 3433]}}, "density_of_states": {"bin_width_cm-1": 200, "percent_of_modes": [37, 19, 19, 0, 0, 0, 0, 8, 1, 0, 0, 0, 0, 0, 0, 0, 8, 8]}, "mean_frequency_cm-1": 885, "mean_frequency_by_element_cm-1": {"K": 118, "N": 354, "H": 1534}, "debye_temperature_of_the_mean_frequency_K": 1697, "widest_gap_cm-1": 1745, "branch_groups": [{"branches": 18, "range_cm-1": [0, 598], "kinetic_energy_percent": {"H": 36, "K": 33, "N": 31}}, {"branches": 2, "range_cm-1": [1535, 1616], "kinetic_energy_percent": {"H": 93}}, {"branches": 2, "range_cm-1": [3361, 3370], "kinetic_energy_percent": {"H": 96}}, {"branches": 2, "range_cm-1": [3426, 3440], "kinetic_energy_percent": {"H": 92}}], "zero_point_energy_meV_per_atom": 164.6, "vibrational_free_energy_meV_per_atom": {"50 K": 164, "100 K": 162, "200 K": 151, "298 K": 133, "600 K": 47, "1000 K": -111}, "vibrational_entropy_J_per_K_mol_atoms": {"50 K": 2.0, "100 K": 6.5, "200 K": 14.6, "298 K": 20.6, "600 K": 32.9, "1000 K": 42.9}, "isochoric_heat_capacity_J_per_K_mol_atoms": {"50 K": 4.2, "100 K": 9.1, "200 K": 14.0, "298 K": 16.2, "600 K": 18.8, "1000 K": 20.6}, "isochoric_specific_heat_at_298_K_J_per_g_K": 1.17, "mean_on_site_force_constant_N_per_m": {"K": 41, "N": 472, "H": 243}, "rms_displacement_along_one_axis_at_298_K_Å": {"K": 0.154, "N": 0.158, "H": 0.225}, "rms_displacement_along_one_axis_at_0_K_Å": {"K": 0.066, "N": 0.083, "H": 0.165}, "rms_displacement_by_axis_at_298_K_Å": {"K": {"a": 0.149, "b": 0.151, "c": 0.161}, "N": {"a": 0.165, "b": 0.152, "c": 0.157}, "H": {"a": 0.262, "b": 0.184, "c": 0.222}}}, "measured": ["Measured: highest zone-centre phonon 3253 cm⁻¹ (powder, 295 K, ATR FT-IR)."], "ground_state": {"method": "r²SCAN+rVV10", "program": "dft", "energy_above_hull_meV_per_atom": 0, "magnetic_order": "none"}, "notes_on_the_results": {"notes": ["The optical frequencies at Γ are without the shift of the longitudinal modes, which takes none above the highest.", "The zone's boundary is listed only where a wave doubles the cell. The softest mode there has 79% of its kinetic energy on K and 18% on N, and moves the atoms mostly along a.", "The displacements are rough, since they rest on long waves that slide layers, chains or molecules past one another.", "The remaining notes are on the crystal's structure and ground state.", "Its volume ends 8% smaller than in the measured structure from which it began. The calculation leaves out thermal and zero-point expansion.", "Learned potentials relaxed some other structures of this formula and put them higher, and DFT didn't calculate them, so one may still be lower."]}, "run_times": {"this_property": ["r²SCAN+rVV10 single point, 15 runs (8 atoms, 192 k-points): 11 to 12 s each on 4 vCPUs (AMD EPYC), summing to 2.8 min.", "r²SCAN+rVV10 single point, 69 runs: from 5 s (16 atoms, 96 k-points) to 13 s (32 atoms, 48 k-points) on 16 vCPUs (AMD EPYC), summing to 9.2 min.", "r²SCAN DFPT permittivity and Born charges with their ground state (8 atoms, 144 k-points, further k-points of its own for the field's response): 8 s on 16 vCPUs (AMD EPYC).", "phonopy, phonon spectrum and thermal properties from given force constants (8 atoms): 3 s on 4 vCPUs (AMD EPYC).", "phonopy, phonon density of states from given force constants (8 atoms): 2 s on 4 vCPUs (AMD EPYC).", "phonopy, phonon dispersion from given force constants (8 atoms): 2 s on 4 vCPUs (AMD EPYC).", "Together these used 2.7 vCPU-hours."]}}